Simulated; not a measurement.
{"formula": "Fr2RbVF6", "space_group": "R-3m", "property": "magnetic ordering temperature, exchange couplings and magnons", "method": {"name": "r²SCAN+U (U = 1 eV on V) fit to collinear orders' energies, with a classical Monte Carlo", "program": "The DFT code and UppASD 6.0.2", "known_error": "On oxides and fluorides with a U it was mostly too low, and came within a quarter of the measured ordering temperature for 7 of 9 in our first test but only 1 of 11 in a second, where it gave 0.1 to 2 times the measured one, and it was far too high for a ferromagnetic iodide."}, "notes": ["These values belong to the calculated collinear order, which may well not be the real one, and another order would have others.", "The couplings are from the energies of collinear orders, with the relaxed crystal held. 12 runs were made, in cells of up to 40 atoms. The k-meshes have 12 to 24 points.", "The values leave out spin–orbit coupling.", "The remaining notes are on the crystal's structure and ground state.", "Nearly all the compounds of Fr from which the hull is built are copies of like elements' compounds, so a missing competing phase is likelier than usual.", "In our tests on five chlorides and bromides, the gap in r²SCAN with a U was up to 1.5 eV too narrow. We have tested no fluoride, whose gap may be several eV too narrow.", "r²SCAN+U can choose the wrong magnetic order, or give one to a crystal that really has none.", "With a U, an order of the d orbitals can distort a crystal far more than it really does."], "caution": "The crystal's structure or ground state is in some doubt; see the notes after the results.", "values": {"curie_temperature_K": null}, "structure": {"cell": {"a": 6.57, "c": 16.194}, "sites": [["Fr", "6c", 0, 0, 0.2492], ["Rb", "3a", 0, 0, 0], ["V", "3b", 0, 0, 0.5], ["F", "18h", 0.14, 0.86, 0.5697]], "relaxed_in": "r²SCAN+U (U = 1 eV on V)", "starting_structure": "a guess, made by putting other elements into another crystal's structure, with its cell estimated from like compounds, by learned potentials and a fit to DFT's volumes"}, "ground_state": {"method": "r²SCAN+U", "program": "dft", "energy_above_hull_meV_per_atom": 0, "magnetic_order": "ferromagnetic", "kind_of_order_is_decided_in_this_method": false}, "notes_on_the_results": {"notes": ["They are fitted to E = −Σ J e·e over pairs of unit vectors, so a positive J favours parallel spins. There are 3 couplings, out to 9.3 Å, which take in those of longer bonds. The fit misses the energies by 0.00 meV per spin, where those energies span 0.02 meV per spin. The spins are V 2.0 μB, by the orders' net moments.", "No coupling reaches 0.01 meV, so its spins are as good as free, and there are no values.", "The remaining notes are on the crystal's structure and ground state.", "The crystal's structure is within 0.1 Å of space group Fm-3m.", "The crystal's relaxation began in space group R-3 with 10 atoms in the primitive cell, and ended within 0.03 Å of the higher symmetry of space group R-3m.", "The magnetic order is undecided, since the lowest states are too close to rank with confidence."]}, "run_times": {"this_property": ["r²SCAN+U single point, 12 runs (spin-polarised): from 21 s (20 atoms, 24 k-points) to 2.3 min (40 atoms, 18 k-points) on 16 vCPUs, summing to 10 min."]}}